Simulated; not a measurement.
{"formula": "Na3YbF7", "space_group": "Cm", "property": "Bader charges", "method": {"name": "r²SCAN, with Bader's analysis of the density", "program": "our DFT code", "known_error": "In our tests on over 100 crystals, our DFT code's and VASP's mean charges of an element differed by 0.01 e in the median, and by about 0.3 e at most, in perchlorates, where our DFT code's match a calculation with all the electrons."}, "notes": ["Sites are numbered by element in the order of the structure's list, and are given only where an element's atoms differ by 0.05 e or more.", "A Bader charge is not an oxidation state: in a salt it's usually smaller, and in an alloy it also counts how the atoms share the space.", "Our own script averages the atoms' charges, and gives any maximum of the density on a bond between two like atoms of a non-metal or metalloid to those atoms.", "Electrons between the atoms, as in an electride, count as an atom's unless the density has a maximum there.", "The values leave out spin–orbit coupling.", "The remaining notes are on the crystal's structure and ground state.", "r²SCAN binds trivalent Yb too weakly, by about 0.6 eV for each Yb atom beyond its usual error, and divalent YbCl₂ by 0.4, in our tests against measurement. It also puts Yb's filled 4f levels too high, which narrows the gap of a compound of divalent Yb or closes it.", "r²SCAN can give a metal moments that are too large, or that the real one lacks, and can choose the wrong order."], "caution": "The crystal's structure or ground state is in some doubt; see the notes after the results.", "structure": {"cell": {"a": 7.757, "b": 7.674, "c": 6.291, "beta": 125.52}, "sites": [["Na", "2a", 0, 0, 0], ["Na", "4b", 0.0129, 0.2689, 0.5543], ["Yb", "2a", 0.463, 0, 0.0161], ["F", "2a", 0.1212, 0, 0.743], ["F", "2a", 0.3587, 0, 0.2611], ["F", "2a", 0.6556, 0, 0.8815], ["F", "4b", 0.1506, 0.3014, 0.2846], ["F", "4b", 0.3749, 0.238, 0.796]], "relaxed_in": "r²SCAN", "starting_structure": "a guess, made by putting other elements into another crystal's structure, and relaxing or resizing it with learned potentials"}, "values": {"mean_charges_e": {"Na": 0.91, "Yb": 2.5, "F": -0.75}, "charges_of_unlike_sites_e": {"F1": -0.8, "F2": -0.77, "F3": -0.76, "F4": -0.72, "F5": -0.74}, "mean_basin_volumes_Å3": {"Na": 8.4, "Yb": 11.1, "F": 16.0}}, "ground_state": {"method": "r²SCAN", "program": "our DFT code", "energy_above_hull_meV_per_atom": 27, "magnetic_order": "ferromagnetic", "kind_of_order_is_decided_in_this_method": false}, "notes_on_the_results": {"notes": ["The basins leave out 3% of the cell, where the density is under 0.001 electrons per bohr³.", "The remaining notes are on the crystal's structure and ground state.", "The magnetic order is undecided, since the lowest states are too close to rank with confidence.", "With an open 4f shell on Yb, the crystal may really have a gap: in our tests r²SCAN left none in NaYbS₂, to which HSE06 gave 2.2 eV."]}, "run_times": {"this_property": ["Our DFT code, r²SCAN single point with Bader charges (11 atoms, 768 k-points, spin-polarised): 1.9 min on 16 vCPUs (Intel Xeon)."]}}